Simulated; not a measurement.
{"material": "amorphous C₇₈Si₁₂N₁₀ at 2.851 g/cm³", "nominal_atomic_percent": {"C": 78.0, "N": 10.0, "Si": 12.0}, "how_its_cells_were_made": "Learned potentials (NEPs) cooled 6 melts of about 100 atoms (starting temperature 4600 to 5200 K) at 11 to 180 K/ps, at the stated density. Of several coolings of each, the amorphous one of lowest energy was annealed by the learned potential PET-MAD. The amorphous ones were 6 from NEP89. VASP, in r²SCAN+rVV10 without spin, then relaxed each glass's atoms at 0 K. Springs hindered gas molecules from forming while it was hot. The density is an input. So fast a quench leaves far more dangling bonds than a real film has, and the composition may really crystallise or unmix.", "caution": "Some of these results are doubtful; see the notes after them.", "cell": "Number 1 of 6. One cell's values scatter about the glass's.", "atoms_in_the_cell": {"C": 78, "N": 10, "Si": 12}, "structure": {"method": "A learned potential's quench, last relaxed in r²SCAN+rVV10 by our DFT code.", "cubic_cell_side_angstrom": 9.373, "positions_angstrom": {"C": [[1.62, 2.19, 7.79], [2.2, 0.97, 4.83], [7.79, 6.68, 1.42], [0.19, 1.4, 1.83], [5.01, 3.69, 1.43], [2.15, 3.38, 5.69], [7.02, 7.77, 1.35], [7.13, 3.18, 4.4], [1.98, 1.03, 3.31], [4.18, 7.45, 3.95], [0.73, 9.02, 7.99], [0.43, 7.38, 3.92], [0.64, 0.44, 2.84], [6.31, 6.82, 4.83], [3.69, 8.54, 1.01], [4.0, 6.24, 8.35], [3.21, 5.43, 7.48], [4.9, 4.94, 4.39], [4.19, 4.41, 0.61], [2.97, 4.64, 2.85], [9.06, 4.92, 7.79], [2.49, 3.15, 7.11], [8.31, 8.03, 6.04], [8.17, 2.2, 4.55], [0.16, 0.48, 6.98], [8.71, 9.36, 6.0], [2.49, 8.9, 5.16], [7.84, 8.86, 3.89], [0.25, 4.22, 4.64], [2.06, 5.91, 5.24], [4.74, 7.08, 7.59], [4.03, 5.89, 0.39], [5.2, 1.91, 8.05], [3.98, 7.0, 1.44], [6.14, 7.3, 7.86], [1.84, 7.18, 0.35], [8.76, 7.24, 7.05], [4.53, 1.31, 9.29], [0.59, 1.85, 6.88], [6.22, 5.5, 4.53], [1.98, 2.42, 2.82], [0.92, 2.61, 1.86], [1.69, 0.1, 8.94], [4.05, 7.26, 6.26], [0.04, 2.78, 4.7], [9.33, 8.7, 3.42], [8.59, 5.17, 4.43], [8.71, 6.58, 4.31], [2.83, 3.32, 3.38], [0.57, 5.31, 8.77], [2.1, 1.49, 8.87], [3.11, 6.06, 6.19], [2.94, 4.16, 7.97], [1.75, 6.99, 4.25], [8.18, 5.96, 7.31], [4.75, 9.36, 0.26], [6.88, 6.05, 7.76], [2.65, 6.27, 1.12], [0.86, 6.72, 8.87], [2.34, 8.48, 0.31], [3.28, 2.13, 0.04], [2.11, 5.22, 1.94], [0.34, 7.67, 7.97], [3.37, 3.6, 9.21], [2.8, 8.0, 3.99], [8.39, 5.53, 1.28], [1.17, 2.17, 5.46], [4.76, 3.66, 5.02], [7.63, 7.53, 4.77], [1.45, 4.62, 5.22], [7.84, 0.68, 4.97], [7.32, 4.58, 4.43], [4.14, 5.36, 3.3], [4.97, 7.41, 5.04], [4.4, 6.65, 2.78], [3.38, 3.06, 4.79], [3.27, 8.55, 6.26], [5.75, 2.73, 4.31]], "N": [[4.96, 0.38, 3.14], [3.58, 9.34, 7.22], [8.3, 3.0, 0.01], [6.34, 4.84, 8.35], [6.49, 0.5, 5.72], [3.55, 1.65, 5.17], [6.89, 1.28, 1.9], [6.3, 3.91, 1.7], [7.26, 2.75, 6.89], [7.48, 0.47, 8.73]], "Si": [[0.64, 4.42, 1.14], [3.32, 9.24, 2.69], [3.66, 1.61, 7.08], [6.4, 8.53, 9.14], [7.29, 4.38, 0.39], [5.2, 1.04, 4.72], [5.71, 2.37, 2.43], [8.68, 3.16, 7.67], [6.71, 1.18, 7.33], [8.07, 1.44, 0.69], [5.76, 3.56, 7.29], [6.57, 9.08, 2.54]]}}, "density": {"method": "It's an input.", "g_per_cm3": 2.85}, "pressure": {"method": "The static pressure at that density, in r²SCAN+rVV10 by our DFT code.", "known_error": "It was within 1.5 GPa of VASP's in 19 films. It depends on the quench, and isn't a prediction of a deposited film's stress.", "gpa": 6.9}, "thermal_conductivity": {"method": "Calculated by the harmonic theory of Allen and Feldman, in r²SCAN+rVV10 without spin, by our plane-wave PAW DFT code. That relaxed the cell's atoms again at its volume, to 0.003 eV/Å, and found its force constants by perturbation theory, at 500 eV and the k-point (¼, ¼, ¼). They were interpolated to 4×4×4 wavevectors. The long-ranged forces of the Born charges are left out in this cell, where the filled and empty levels at that k-point, which may be a defect's, lie within 0.5 eV, and the levels there are smeared by 0.05 eV. A mode's diffusivity sums its couplings to the others by the heat flux, and we gave that sum's delta function a Gaussian's standard deviation of 2.5 meV, which is four spacings of the lower half of the modes. The modes have Bose–Einstein statistics, and the structure is frozen at every temperature. Anharmonicity, the long free paths of sound waves, any electrons' heat and a film's interfaces are left out.", "known_error": "It failed its check, and can read far too low. For 17 films of silicon nitride, silicon and carbon at room temperature, it gave a median 0.7 of the measured value, and 0.4 to 1.0 for eight in ten. It told them apart no better than one constant does. Hydrogenated silicon came out at a third of the measured value, and a bulk diamond-like carbon at under a tenth. Three carbon films read 0.8 to 1.5 at room temperature, and 0.4 to 0.9 at 100 K.", "cautions": ["Some of these results are doubtful; see the notes after them."], "at_300_k_w_per_m_k": 1.61, "along_x_y_and_z_at_300_k_w_per_m_k": [1.59, 2.09, 1.16], "by_temperature_w_per_m_k": {"100 K": 0.429, "150 K": 0.779, "200 K": 1.1, "250 K": 1.38, "300 K": 1.61, "400 K": 1.94, "500 K": 2.15, "600 K": 2.29}, "notes_on_the_results": {"cautions": ["In this cell, halving or doubling the Gaussian changes the value at 100 K by 18%."]}}, "notes_on_the_results": {"caution": ["Some or all of this glass's cells have partly unmixed, into domains about as wide as a cell. So the values can depend on the cell's size, and needn't be a uniform glass's."]}, "run_times": ["r²SCAN+rVV10 relaxation, perturbation theory and Allen–Feldman sums in our DFT code (100 atoms): 346 s on 16 vCPUs (AMD EPYC)."]}